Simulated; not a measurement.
{"reaction": "Mg(OEt)2 → MgH(OEt) + MeCHO", "what": "β-Hydride elimination from OEt in diethoxomagnesium, in the gas", "ligands": {"OEt": "ethoxo"}, "about": "Each species is calculated as one uncharged molecule in vacuum, in its lowest form found, whatever its form in a real solid, liquid or vapour. Molecules are chosen to fill series, and some have never been made.", "series": ["β-Hydride elimination from OEt in M(OEt)2, in the gas", "β-Hydride elimination from X in MgX2, in the gas"], "method": {"program": "The DFT code, in Gaussian basis sets, with all electrons and scalar relativity (X2C).", "structures": "Shapes, conformers and spins were searched with the learned potential OrbMol-v2. The lowest few of each spin were then relaxed in PBE0-D3(BJ), which also gave the harmonic vibrations. That used x2c-TZVPPall on C and H, and the energies' basis on other atoms.", "energies": "Single points on those structures, each with a search for lower electronic states, in x2c-TZVPPall (quadruple zeta from K on) with added diffuse functions, and with no counterpoise correction. Open shells are unrestricted, and so is a singlet where that lowers it. Each species has the spin that is lowest in ωB97M-V, which is the main method. ωB97M(2) is a double hybrid.", "CCSD(T)": "On restricted Hartree–Fock orbitals, in x2c-TZVPPall, plus MP2's change on going to x2c-QZVPPall with added diffuse functions. Hf to Hg instead have cc-pwCVTZ-PP and cc-pwCVQZ-PP, with core potentials. The valence is correlated, with any shells just under it, and the rest is frozen. It isn't extrapolated to a complete basis.", "thermal_terms": "An ideal gas at 1 bar, of rigid rotors with PBE0-D3(BJ)'s unscaled harmonic vibrations. The entropy of modes under about 100 cm⁻¹ is damped by Grimme's formula. Only one conformer counts, so entropies and free energies of floppy molecules are rough. All the methods share these terms, and the spin–orbit shift.", "charges_and_bond_orders": "Intrinsic charges and spin populations come from the DFT code's own form of intrinsic atomic orbitals, and bond orders are Wiberg–Mayer indices in similar orbitals.", "spin_orbit_coupling": "Only degenerate radicals' first-order lowering is counted, from their PBE0 orbitals, or for a free atom from the DFT code's built-in PBE atom."}, "check_against_measurements": "This kind of step is unchecked, as the check had no such case. On 16 measured enthalpies of reductive elimination (of H2, CH4, SiH4 or a halogen, mostly from groups 13 and 14), ωB97M-V is off by a mean of 11 kJ/mol (3.7%), and passes the marks that were set beforehand.", "check_of_the_search": "Of 139 random reactions that were searched again, with 2.5 times the effort and other random starts, 0 of 263 species and 2 of 32 saddles came out over 4 kJ/mol lower. The largest fall in a barrier was 41 kJ/mol (13%). The reaction enthalpies moved by a mean of 0.1 kJ/mol (0.04%). That leaves out 1 whose repeat hadn't ended.", "products_less_reactants": {"enthalpy_at_298_K_kJ_per_mol": {"ωB97M-V": 162.5, "PBE0-D3(BJ)": 170.1, "r²SCAN-D4": 170.9, "ωB97M(2)": 162.7, "CCSD(T)": 174.1}, "agreement": "The 5 values agree on its sign. They span 12 kJ/mol, or 7% of ωB97M-V's.", "its_parts_kJ_per_mol": {"ωB97M-V electronic energy": 185.5, "spin–orbit shift": 0.0, "PBE0-D3(BJ) zero-point energy": -24.0, "heating to 298 K": 1.1}, "PBE0-D3(BJ)_entropy_at_298_K_J_per_mol_K": 156, "ωB97M-V_Gibbs_energy_at_1_bar_kJ_per_mol": {"298 K": 116, "500 K": 81, "700 K": 45}, "D3(BJ)_dispersion's_part_of_PBE0's_value_kJ_per_mol": 4.9}, "barrier": {"path": "One step, in the reactant's spin, in which a hydrogen moves from the ligand's β carbon to the centre, through a four-membered ring. No other mechanism was searched, and one may be faster.", "search": "It's the lowest found in 32 tries with the learned potential OrbMol-v2, refined in PBE0-D3(BJ). It was followed downhill to both sides in PBE0-D3(BJ) too.", "check_against_measurements": "This reaction counts as unchecked, as the check had too few cases like it. A check on 9 measured activation energies (of β-hydride elimination from alkyls of B, Al and Ga, and of the decay of SiH4, Si2H6 and GeH4) missed its marks, as only 5 gave a saddle in PBE0. With ωB97M-V added for such saddles, 9 of the same cases give one, and ωB97M-V is off by a mean of 10 kJ/mol (6.3%), and most on Si2H6, whose saddle lies under its products. Its changes between like molecules are 83% off, and too few are clear for a verdict.", "notes": ["In enthalpy the saddle lies below the separate products, so parting those takes more than this barrier."], "from_the_separate_reactants_to_the_saddle_without_tunnelling": {"enthalpy_at_298_K_kJ_per_mol": {"ωB97M-V": 128.6, "PBE0-D3(BJ)": 129.4, "r²SCAN-D4": 121.8, "ωB97M(2)": 131.5, "CCSD(T)": 138.8}, "agreement": "The 5 values agree on its sign. They span 17 kJ/mol, or 13% of ωB97M-V's.", "its_parts_kJ_per_mol": {"ωB97M-V electronic energy": 148.5, "spin–orbit shift": 0.0, "PBE0-D3(BJ) zero-point energy": -19.2, "heating to 298 K": -0.6}, "PBE0-D3(BJ)_entropy_at_298_K_J_per_mol_K": 0, "ωB97M-V_Gibbs_energy_at_1_bar_kJ_per_mol": {"298 K": 129, "500 K": 127, "700 K": 126}, "D3(BJ)_dispersion's_part_of_PBE0's_value_kJ_per_mol": -1.5}, "saddle_in_PBE0-D3(BJ)": {"imaginary_wavenumber_cm⁻¹": 202, "breaking": [{"bond": "C–H", "length_Å": 2.21, "order": 0.17}, {"bond": "Mg–O", "length_Å": 2.05, "order": 0.09}], "forming": [{"bond": "Mg–H", "length_Å": 1.766, "order": 0.35}], "moving_hydrogen's_intrinsic_charge_e": -0.6, "centre's_intrinsic_charge_e": 1.6, "atoms_Å": "Mg 0.000 0.000 0.000; C 3.065 -1.698 0.706; C 1.591 -1.813 0.800; O 0.891 -1.072 1.503; H 3.394 -1.932 -0.306; H 3.411 -0.713 1.011; H 3.493 -2.452 1.377; H 1.155 -2.720 0.360; H 1.000 -0.916 -1.131; C -3.180 1.456 1.550; C -2.154 2.159 0.679; O -1.186 1.304 0.210; H -2.697 1.001 2.418; H -3.942 2.153 1.907; H -3.679 0.664 0.985; H -1.700 2.977 1.263; H -2.677 2.642 -0.161"}}, "rates": {"method": "Transition-state theory for this one path, with no tunnelling or recrossing. It's capped where the step or its reverse would outrun the collisions of hard spheres 5 Å across. It's the forward rate alone, in the high-pressure limit, so a small molecule at a reactor's pressure can be far slower, and a surface far faster. The rates aren't checked against measurements, and an error of 10 kJ/mol changes one 8-fold at 300 °C. The methods share their entropies, whose error can be tenfold too, and isn't in the spread.", "200 °C": {"log10_of_the_rate_per_s": {"ωB97M-V": -1.1, "PBE0-D3(BJ)": -1.2, "r²SCAN-D4": -0.5, "ωB97M(2)": -1.4, "CCSD(T)": -2.2}, "spread_across_methods_in_powers_of_ten": 1.7, "in_ωB97M-V": {"set_by": "the saddle", "ΔH_kJ_per_mol": 129, "log10_of_the_prefactor_of_exp(−ΔH/RT)_per_s": 13.2}}, "300 °C": {"log10_of_the_rate_per_s": {"ωB97M-V": 1.5, "PBE0-D3(BJ)": 1.4, "r²SCAN-D4": 2.1, "ωB97M(2)": 1.2, "CCSD(T)": 0.6}, "spread_across_methods_in_powers_of_ten": 1.6, "in_ωB97M-V": {"set_by": "the saddle", "ΔH_kJ_per_mol": 129, "log10_of_the_prefactor_of_exp(−ΔH/RT)_per_s": 13.3}}, "400 °C": {"log10_of_the_rate_per_s": {"ωB97M-V": 3.4, "PBE0-D3(BJ)": 3.3, "r²SCAN-D4": 3.9, "ωB97M(2)": 3.1, "CCSD(T)": 2.6}, "spread_across_methods_in_powers_of_ten": 1.3, "in_ωB97M-V": {"set_by": "the saddle", "ΔH_kJ_per_mol": 130, "log10_of_the_prefactor_of_exp(−ΔH/RT)_per_s": 13.4}}}, "species": [{"species": "Mg(OEt)2", "name": "diethoxomagnesium", "formula": "C4H10MgO2", "spin": "singlet", "starts_relaxed": {"by the learned potential": 32, "by DFT, until clearly higher": 2}, "in_PBE0-D3(BJ)": {"bonds_to_the_centre": [{"ligand": "OEt", "count": 2, "distances_Å": {"Mg–O": 1.758}, "bond_order": 0.31, "relaxed_force_constant_N_per_m": 351, "ligand's_intrinsic_charge_e": -0.88}], "angles_degrees": {"O–Mg–O": [179]}, "centre's_charge_e": {"intrinsic": 1.75, "Bader": 1.77}, "dipole_moment_D": 0.02, "highest_filled_level_eV": -7.03, "orbital_gap_eV": 5.98, "zero_point_energy_kJ_per_mol": 366.2, "entropy_at_298_K_J_per_mol_K": 426, "strongest_harmonic_infrared_bands_[cm⁻¹,km/mol]": [[155, 87], [1283, 877], [2964, 230], [2984, 101], [3114, 166]], "atoms_Å": "Mg 0.000 0.000 0.000; C 3.511 -1.673 -0.051; C 2.131 -2.285 -0.201; O 1.129 -1.343 -0.119; H 3.688 -0.933 -0.834; H 3.605 -1.175 0.917; H 4.289 -2.437 -0.119; H 1.996 -3.054 0.575; H 2.079 -2.813 -1.166; C -3.287 1.802 1.065; C -2.107 2.303 0.256; O -1.131 1.342 0.102; H -2.965 1.495 2.063; H -4.048 2.579 1.174; H -3.748 0.940 0.576; H -1.689 3.193 0.750; H -2.467 2.641 -0.728"}}, {"species": "MgH(OEt)", "name": "ethoxohydridomagnesium", "formula": "C2H6MgO", "spin": "singlet", "starts_relaxed": {"by the learned potential": 32, "by DFT, until clearly higher": 1}, "in_PBE0-D3(BJ)": {"bonds_to_the_centre": [{"ligand": "H", "count": 1, "distances_Å": {"Mg–H": 1.69}, "bond_order": 0.64, "relaxed_force_constant_N_per_m": 156, "ligand's_intrinsic_charge_e": -0.58}, {"ligand": "OEt", "count": 1, "distances_Å": {"Mg–O": 1.766}, "bond_order": 0.27, "relaxed_force_constant_N_per_m": 346, "ligand's_intrinsic_charge_e": -0.89}], "angles_degrees": {"H–Mg–O": [179]}, "centre's_charge_e": {"intrinsic": 1.47, "Bader": 1.63}, "dipole_moment_D": 0.08, "highest_filled_level_eV": -7.05, "orbital_gap_eV": 6.38, "zero_point_energy_kJ_per_mol": 196.4, "entropy_at_298_K_J_per_mol_K": 320, "strongest_harmonic_infrared_bands_[cm⁻¹,km/mol]": [[327, 554], [1271, 348], [1656, 185], [2963, 114], [3114, 83]], "atoms_Å": "Mg 0.000 0.000 0.000; H -1.313 0.804 0.697; C 3.608 -0.423 -1.447; C 2.481 -1.426 -1.294; O 1.355 -0.864 -0.732; H 3.892 -0.015 -0.474; H 4.491 -0.888 -1.894; H 3.297 0.407 -2.086; H 2.835 -2.268 -0.680; H 2.244 -1.848 -2.283"}}, {"species": "MeCHO", "name": "acetaldehyde", "formula": "C2H4O", "smiles": "CC=O", "spin": "singlet"}], "run_times": ["search over shapes, conformers and spins, with the learned potential OrbMol-v2, 3 runs (7 to 17 atoms): 18 to 81 s each on 4 vCPUs (AMD EPYC).", "PBE0-D3(BJ) relaxations and vibrations, in the DFT code (17 atoms): 130 s on 8 vCPUs (AMD EPYC).", "single points in four functionals, with PBE0's charges and bond orders, in the DFT code, 2 runs (17 atoms): 64 to 72 s each on 8 vCPUs (AMD EPYC).", "PBE0-D3(BJ) relaxations and vibrations, in the DFT code, 2 runs (7 to 10 atoms): 23 to 76 s each on 4 vCPUs (AMD EPYC).", "single points in four functionals, with PBE0's charges and bond orders, in the DFT code, 2 runs (7 to 10 atoms): 18 to 90 s each on 4 vCPUs (AMD EPYC, Intel Xeon).", "CCSD(T) in a triple-zeta basis, and MP2 in a quadruple-zeta one, in the DFT code, 2 runs (17 atoms): 186 to 198 s each on 16 vCPUs (AMD EPYC).", "CCSD(T) in a triple-zeta basis, and MP2 in a quadruple-zeta one, in the DFT code (10 atoms): 35 s on 8 vCPUs (AMD EPYC).", "CCSD(T) in a triple-zeta basis, and MP2 in a quadruple-zeta one, in the DFT code (7 atoms): 10 s on 4 vCPUs (AMD EPYC).", "search for the saddle point, with the learned potential OrbMol-v2 (17 atoms): 223 s on 4 vCPUs (AMD EPYC).", "PBE0-D3(BJ) saddle search and vibrations, in the DFT code (17 atoms): 255 s on 8 vCPUs (AMD EPYC)."]}